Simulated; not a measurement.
{"formula": "TlPt(SO4)2", "space_group": "C2/m", "property": "band gap", "method": {"name": "HSE06, without phonons or spin–orbit coupling", "program": "dft", "known_error": "In our one test on a magnet of a 4d or 5d metal HSE06's gap was about 2 eV wider than the measured one, and in 44 magnetic insulators of 3d metals it missed by 0.7 eV on average."}, "notes": ["Whether the gap is direct is judged in the zone of the magnetic cell, which is twice as large as the crystal's primitive cell and folds its bands.", "Spin–orbit coupling, which is left out, may narrow this gap.", "In our tests on 202 insulators with thallium, it took 0.15 eV off the gap in the median, and up to 1.0.", "Excitations within a partly filled d shell can absorb light far below this gap.", "The remaining notes are on the crystal's structure and ground state.", "The magnetic orders were compared without spin–orbit coupling, which is strong on Pt, and can change which is lowest.", "r²SCAN can choose the wrong magnetic order, or give one to a crystal that really has none."], "values": {"band_gap_eV": 2.77, "gap_type": "indirect", "least_direct_gap_eV": 2.9, "band_gap_with_spin_orbit_eV": null, "sizes_of_the_largest_moments_within_atomic_spheres_μB": {"Pt": 0.57}}, "structure": {"cell": {"a": 8.505, "b": 5.124, "c": 8.303, "beta": 92.19}, "sites": [["Tl", "2a", 0, 0, 0], ["Pt", "2c", 0, 0, 0.5], ["S", "4i", 0.3816, 0, 0.6908], ["O", "4i", 0.2709, 0, 0.5536], ["O", "4i", 0.3189, 0, 0.8506], ["O", "8j", 0.0105, 0.2627, 0.3181]], "relaxed_in": "r²SCAN", "starting_structure": "a calculated one from the Alexandria database"}, "ground_state": {"method": "r²SCAN", "program": "dft", "energy_above_hull_meV_per_atom": 15, "band_gap_eV": 1.45, "band_gap_with_spin_orbit_eV": 1.35, "magnetic_order": "antiferromagnetic"}, "notes_on_the_results": {"notes": ["HSE06 with spin–orbit coupling isn't set up here for magnets. The change that the coupling makes in r²SCAN would leave a gap of 2.67 eV, but what it does to this partly filled shell there needn't hold in HSE06."]}, "run_times": {"this_property": ["HSE06 single point with band energies (24 atoms, 30 k-points, bands at 5 k-points, spin-polarised): 1.7 min on 16 vCPUs (Intel Xeon)."]}}